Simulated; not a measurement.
{"formula": "ZrBeHg", "space_group": "Cmcm", "property": "relaxed structure and formation energy", "method": {"name": "r²SCAN", "program": "our DFT code", "known_error": "On alloys and other crystals with few anions or none in our tests, it missed measured formation enthalpies by 0.05 eV per atom and volumes by 1.5% on average. Its competing phases and elements may have used any of our builds. Put on one zero, their energies agreed within 0.13 meV per atom in nine of ten, but about one magnetic run in fifty ended in another state."}, "notes": ["A learned potential took the relaxation's first steps, and DFT finished it. No distortion of lower symmetry was looked for, except any that an order of spins or orbitals brings, so the crystal may be unstable against one.", "The values with spin–orbit coupling rest on a further run, with no atom moved. All the others leave it out. In our tests on six compounds, our DFT code and VASP differed by 0.01 eV per atom on average in the coupling's effect on the formation energy.", "The hull is built from a list of measured and predicted phases of these elements, in the same method. Most of those were relaxed by a learned potential and then loosely by DFT, which in a few left the potential's cell as it was.", "In our tests the cohesive energies of 22 transition metals missed by 0.4 eV per atom on average, and a compound carries its elements' errors in proportion.", "The states at the Fermi level are averaged over about 0.1 eV.", "Our list of phases has no other structure of this formula, so none was compared."], "values": {"formation_energy_eV_per_atom": -0.245, "energy_above_hull_meV_per_atom": 0, "cohesive_energy_eV_per_atom": 3.56, "band_gap_eV": 0.0, "states_at_fermi_level_per_eV_per_atom": 0.37, "unenhanced_sommerfeld_coefficient_mJ_per_K2_per_mol_of_atoms": 0.88, "density_g_per_cm3": 9.66, "volume_Å3_per_atom": 17.24, "magnetic_order": "none", "formation_energy_with_spin_orbit_eV_per_atom": -0.284, "band_gap_with_spin_orbit_eV": 0.0, "states_at_fermi_level_with_spin_orbit_per_eV_per_atom": 0.38, "dimensions_of_bonding": 3, "is_polar": false, "nearest_neighbours_Å": {"Be–Be": 2.12, "Be–Hg": 2.5, "Zr–Be": 2.64}, "neighbours": {"Zr": "6 Be (2 at 2.64 and 4 at 2.71 Å), 5 Hg (4 at 3.12 and 1 at 3.29 Å) and 6 Zr (2 at 3.21, 2 at 3.62 and 2 at 3.72 Å)", "Be": "2 Be at 2.12 Å (118° apart), 1 Hg at 2.50 Å and 6 Zr (2 at 2.64 and 4 at 2.71 Å)", "Hg": "1 Be at 2.50 Å, 4 Hg at 3.03 Å and 5 Zr (4 at 3.12 and 1 at 3.29 Å)"}, "lowest_mixture_of_other_formulas": [{"formula": "ZrHg", "space_group": "P4/mmm", "share_of_atoms": 0.588, "formation_energy_eV_per_atom": -0.245, "structure_is_from": "the Materials Project"}, {"formula": "Zr2Be17", "space_group": "R-3m", "share_of_atoms": 0.372, "formation_energy_eV_per_atom": -0.255, "structure_is_from": "the Materials Project"}, {"formula": "Hg", "share_of_atoms": 0.039}], "energy_above_that_mixture_meV_per_atom": -6}, "structure": {"cell": {"a": 3.725, "b": 15.33, "c": 3.623}, "sites": [["Zr", "4c", 0, 0.0865, 0.25], ["Be", "4c", 0, 0.4643, 0.25], ["Hg", "4c", 0, 0.301, 0.25]], "relaxed_in": "r²SCAN", "before_relaxation": {"source": "a calculated one from the Open Quantum Materials Database", "space_group": "Cmcm", "cell": {"a": 3.747, "b": 15.506, "c": 3.627}, "sites": [["Zr", "4c", 0, 0.0851, 0.25], ["Be", "4c", 0, 0.4648, 0.25], ["Hg", "4c", 0, 0.3022, 0.25]]}}, "notes_on_the_results": {"notes": ["The formation energy is relative to ω-Zr (lower in r²SCAN than its usual form), hcp Be and solid Hg.", "No lower state came from starting with parallel or opposed spins."]}, "run_times": {"relaxation_and_ground_state": ["The learned potential PET-MAD, first guess at the structure, which DFT may not use (6 atoms): 15 s on 4 vCPUs (AMD EPYC).", "Our DFT code, r²SCAN single point, 9 runs: from 6 s (6 atoms, 320 k-points, light settings) to 20 s (12 atoms, 160 k-points, spin-polarised, light settings) on 4 vCPUs (Intel Xeon), summing to 1.9 min.", "Our DFT code, r²SCAN single point, 3 runs (12 atoms, 192 k-points, spin-polarised, light settings): 11 to 24 s each on 16 vCPUs (Intel Xeon), summing to 52 s.", "Our DFT code, r²SCAN relaxation (6 atoms, 384 k-points, 6 steps): 17 s on 4 vCPUs (Intel Xeon).", "Our DFT code, r²SCAN relaxation (6 atoms, 880 k-points, 4 steps): 11 s on 16 vCPUs (Intel Xeon).", "Our DFT code, r²SCAN single point with band energies (6 atoms, 448 k-points, bands at 330 k-points): 8 s on 16 vCPUs (Intel Xeon).", "Our DFT code, r²SCAN single point with density of states (6 atoms, 160 k-points, 1,280-point k-mesh for the density of states): 17 s on 4 vCPUs (Intel Xeon).", "Our DFT code, r²SCAN+SOC single point with density of states (6 atoms, 160 k-points, 1,280-point k-mesh for the density of states): 16 s on 16 vCPUs (Intel Xeon).", "Together these used 34 vCPU-minutes."]}}